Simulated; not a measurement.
{"formula": "Al2SiO5", "space_group": "Pnnm", "property": "Raman spectrum", "method": {"name": "harmonic modes at Γ, from force constants, Born charges and Raman tensors by perturbation theory in r²SCAN, with Placzek's formula for a powder's areas at 532 nm and 300 K, off resonance", "program": "The DFT code, with our own scripts for the modes, their symmetries and their areas", "known_error": "In our tests on 40 insulators, half of 110 measured Raman lines were met within 1.4%, and nine in ten within 7%; the line of largest area was the one that is measured strongest in 8 of 10 crystals (whose spectra we took from memory), and no efficiency was set against a measured one."}, "notes": ["Strongest means of largest area. Widths aren't calculated, and a narrow line may stand taller.", "Only a few kinds of bond are examined in naming a mode's motion, so it may also stretch others.", "The remaining notes are on the crystal's structure and ground state.", "The gap in r²SCAN is typically 20 to 30% too narrow, by our tests."], "caution": "Some of these results are doubtful; see the notes after them.", "values": {"lines_allowed_by_symmetry": 48, "strongest_line_cm-1": 917, "strongest_line_percent_of_area": 23, "strongest_line_efficiency_1e-9_per_cm_per_sr": 8.0, "total_efficiency_1e-9_per_cm_per_sr": 34, "lines": [{"frequency_cm-1": 97, "symmetry": "B3g", "area_percent_of_strongest": "<1", "kinetic_energy_and_motion": "O 87%; turns SiO₄ groups"}, {"frequency_cm-1": 171, "symmetry": "B2g", "area_percent_of_strongest": "<1", "kinetic_energy_and_motion": "Al 89%; stretches Al–O"}, {"frequency_cm-1": 181, "symmetry": "B3g", "area_percent_of_strongest": "<1", "kinetic_energy_and_motion": "Al 92%; stretches Al–O"}, {"frequency_cm-1": 191, "symmetry": "B2g", "area_percent_of_strongest": 1, "kinetic_energy_and_motion": "O 55%, Al 23%, Si 22%; shifts SiO₄ groups"}, {"frequency_cm-1": 206, "symmetry": "B3g", "area_percent_of_strongest": 1, "kinetic_energy_and_motion": "O 53%, Al 29%, Si 18%"}, {"frequency_cm-1": 242, "symmetry": "B2g", "area_percent_of_strongest": "<1", "kinetic_energy_and_motion": "O 98%; turns SiO₄ groups"}, {"frequency_cm-1": 245, "symmetry": "Ag", "area_percent_of_strongest": 6, "kinetic_energy_and_motion": "O 63%, Si 22%, Al 15%; shifts SiO₄ groups"}, {"frequency_cm-1": 279, "symmetry": "B1g", "area_percent_of_strongest": 1, "kinetic_energy_and_motion": "O 92%"}, {"frequency_cm-1": 298, "symmetry": "Ag", "area_percent_of_strongest": 76, "kinetic_energy_and_motion": "O 61%, Si 27%; shifts SiO₄ groups"}, {"frequency_cm-1": 298, "symmetry": "B2g", "area_percent_of_strongest": "<1", "kinetic_energy_and_motion": "Al 54%, O 46%"}, {"frequency_cm-1": 307, "symmetry": "B1g", "area_percent_of_strongest": "<1", "kinetic_energy_and_motion": "O 70%, Si 20%"}, {"frequency_cm-1": 324, "symmetry": "B3g", "area_percent_of_strongest": 3, "kinetic_energy_and_motion": "Al 57%, O 36%"}, {"frequency_cm-1": 325, "symmetry": "Ag", "area_percent_of_strongest": 44, "kinetic_energy_and_motion": "O 82%"}, {"frequency_cm-1": 348, "symmetry": "B1g", "area_percent_of_strongest": 5, "kinetic_energy_and_motion": "O 64%, Si 24%"}, {"frequency_cm-1": 362, "symmetry": "Ag", "area_percent_of_strongest": 52, "kinetic_energy_and_motion": "O 85%; turns SiO₄ groups"}, {"frequency_cm-1": 373, "symmetry": "B3g", "area_percent_of_strongest": "<1", "kinetic_energy_and_motion": "O 69%, Al 31%"}, {"frequency_cm-1": 375, "symmetry": "B1g", "area_percent_of_strongest": "<1", "kinetic_energy_and_motion": "O 50%, Al 44%"}, {"frequency_cm-1": 383, "symmetry": "Ag", "area_percent_of_strongest": "<1", "kinetic_energy_and_motion": "Al 50%, O 38%"}, {"frequency_cm-1": 393, "symmetry": "B2g", "area_percent_of_strongest": 1, "kinetic_energy_and_motion": "O 54%, Al 39%"}, {"frequency_cm-1": 398, "symmetry": "B1g", "area_percent_of_strongest": "<1", "kinetic_energy_and_motion": "O 46%, Si 30%, Al 24%"}, {"frequency_cm-1": 407, "symmetry": "B2g", "area_percent_of_strongest": "<1", "kinetic_energy_and_motion": "O 75%, Al 23%; turns SiO₄ groups"}, {"frequency_cm-1": 419, "symmetry": "B3g", "area_percent_of_strongest": 8, "kinetic_energy_and_motion": "O 90%; turns SiO₄ groups"}, {"frequency_cm-1": 451, "symmetry": "Ag", "area_percent_of_strongest": 4, "kinetic_energy_and_motion": "O 44%, Al 40%, Si 16%"}, {"frequency_cm-1": 476, "symmetry": "B1g", "area_percent_of_strongest": 1, "kinetic_energy_and_motion": "Al 57%, O 29%"}, {"frequency_cm-1": 483, "symmetry": "B2g", "area_percent_of_strongest": 3, "kinetic_energy_and_motion": "O 81%; bends SiO₄ groups"}, {"frequency_cm-1": 488, "symmetry": "B3g", "area_percent_of_strongest": "<1", "kinetic_energy_and_motion": "O 70%, Al 23%; stretches Al–O"}, {"frequency_cm-1": 547, "symmetry": "B1g", "area_percent_of_strongest": 2, "kinetic_energy_and_motion": "O 50%, Al 32%, Si 18%"}, {"frequency_cm-1": 553, "symmetry": "Ag", "area_percent_of_strongest": 14, "kinetic_energy_and_motion": "O 81%, Al 18%; bends SiO₄ groups"}, {"frequency_cm-1": 573, "symmetry": "Ag", "area_percent_of_strongest": 1, "kinetic_energy_and_motion": "O 45%, Al 28%, Si 26%"}, {"frequency_cm-1": 608, "symmetry": "B1g", "area_percent_of_strongest": "<1", "kinetic_energy_and_motion": "O 79%, Al 21%; stretches Al–O"}, {"frequency_cm-1": 610, "symmetry": "B3g", "area_percent_of_strongest": "<1", "kinetic_energy_and_motion": "O 57%, Al 36%; stretches Al–O"}, {"frequency_cm-1": 619, "symmetry": "B2g", "area_percent_of_strongest": "<1", "kinetic_energy_and_motion": "O 47%, Al 39%; stretches Al–O"}, {"frequency_cm-1": 632, "symmetry": "Ag", "area_percent_of_strongest": 2, "kinetic_energy_and_motion": "Al 64%, O 27%; stretches Al–O"}, {"frequency_cm-1": 644, "symmetry": "B2g", "area_percent_of_strongest": "<1", "kinetic_energy_and_motion": "O 81%, Al 16%; stretches Al–O"}, {"frequency_cm-1": 653, "symmetry": "B1g", "area_percent_of_strongest": "<1", "kinetic_energy_and_motion": "Al 67%, O 25%; stretches Al–O"}, {"frequency_cm-1": 662, "symmetry": "B3g", "area_percent_of_strongest": 2, "kinetic_energy_and_motion": "O 70%, Al 20%; stretches Al–O"}, {"frequency_cm-1": 716, "symmetry": "B1g", "area_percent_of_strongest": 3, "kinetic_energy_and_motion": "O 79%; bends SiO₄ groups"}, {"frequency_cm-1": 719, "symmetry": "Ag", "area_percent_of_strongest": 8, "kinetic_energy_and_motion": "Al 42%, O 40%, Si 18%; stretches Al–O"}, {"frequency_cm-1": 835, "symmetry": "Ag", "area_percent_of_strongest": 2, "kinetic_energy_and_motion": "O 90%; stretches Al–O"}, {"frequency_cm-1": 836, "symmetry": "B1g", "area_percent_of_strongest": "<1", "kinetic_energy_and_motion": "O 89%; stretches Al–O"}, {"frequency_cm-1": 917, "symmetry": "Ag", "area_percent_of_strongest": 100, "kinetic_energy_and_motion": "O 92%; stretches Si–O"}, {"frequency_cm-1": 932, "symmetry": "B3g", "area_percent_of_strongest": 21, "kinetic_energy_and_motion": "O 62%, Si 38%; stretches Si–O antisymmetrically"}, {"frequency_cm-1": 940, "symmetry": "B2g", "area_percent_of_strongest": 2, "kinetic_energy_and_motion": "O 60%, Si 40%; stretches Si–O antisymmetrically"}, {"frequency_cm-1": 945, "symmetry": "B1g", "area_percent_of_strongest": 3, "kinetic_energy_and_motion": "O 88%; stretches Si–O"}, {"frequency_cm-1": 952, "symmetry": "Ag", "area_percent_of_strongest": 22, "kinetic_energy_and_motion": "O 71%, Si 28%; stretches Si–O antisymmetrically"}, {"frequency_cm-1": 1022, "symmetry": "B1g", "area_percent_of_strongest": 13, "kinetic_energy_and_motion": "O 68%, Si 31%; stretches Si–O antisymmetrically"}, {"frequency_cm-1": 1070, "symmetry": "Ag", "area_percent_of_strongest": 18, "kinetic_energy_and_motion": "O 80%, Si 20%; stretches Si–O antisymmetrically"}, {"frequency_cm-1": 1115, "symmetry": "B1g", "area_percent_of_strongest": 6, "kinetic_energy_and_motion": "O 71%, Si 28%; stretches Si–O antisymmetrically"}], "optical_modes_by_where_symmetry_allows_them": {"Raman": "14Ag + 14B1g + 10B2g + 10B3g", "infrared": "8B1u + 14B2u + 14B3u", "neither Raman nor infrared": "9Au"}, "mean_electronic_permittivity": 2.66}, "structure": {"cell": {"a": 7.791, "b": 7.897, "c": 5.558}, "sites": [["Al", "4e", 0, 0, 0.2418], ["Al", "4g", 0.1297, 0.3612, 0], ["Si", "4g", 0.2462, 0.7484, 0], ["O", "4g", 0.0773, 0.1371, 0], ["O", "4g", 0.1029, 0.5999, 0], ["O", "4g", 0.4247, 0.6376, 0], ["O", "8h", 0.2298, 0.8666, 0.2396]], "relaxed_in": "r²SCAN", "starting_structure": "a measured one from the Crystallography Open Database"}, "ground_state": {"method": "r²SCAN", "program": "dft", "energy_above_hull_meV_per_atom": 0, "magnetic_order": "none"}, "notes_on_the_results": {"notes": ["The line at 298 cm⁻¹ is 76% as strong as the strongest, so the calculation's error could make them change places.", "In the vibration at 917 cm⁻¹, with the largest move of an atom taken as 0.1 Å, the first-order changes of length include −0.01 to +0.11 Å for Si–O (1.62 to 1.64 Å long, and changing most at 1.63) and −0.08 to 0.00 Å for Al–O (1.82 to 2.08 Å long, and changing most at 1.82).", "A separate calculation of its harmonic spectrum, by frozen waves, found no imaginary mode at its own wavevectors."]}, "run_times": {"this_property": ["r²SCAN DFPT Γ-point phonons, permittivity and Born charges with their ground state (32 atoms, 24 k-points, further k-points of its own for the field's response): 50 s on 16 vCPUs (AMD EPYC).", "r²SCAN DFPT Raman tensors and χ⁽²⁾ with their ground state (32 atoms, 12 k-points, 36-point k-mesh for the density and further k-points of its own for the field's response): 48 s on 16 vCPUs (AMD EPYC).", "Together these used 26 vCPU-minutes."]}}